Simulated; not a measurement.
{"formula": "RbNb4Br11", "space_group": "Pmma", "property": "band gap", "method": {"name": "HSE06, without phonons or spin–orbit coupling, but for the values that name the coupling", "program": "dft", "known_error": "We have no test on such crystals, and in our tests on other compounds of early transition metals HSE06 was usually wider than the measured gap, mostly an edge of absorption, by 0.4 to 1.0 eV."}, "notes": ["Coordinates of k are in the reciprocal axes of the conventional cell."], "values": {"band_gap_eV": 1.1, "gap_type": "indirect", "valence_top_at": "Γ", "conduction_bottom_at": "zone-boundary point k = (0, 0, 0.5)", "least_direct_gap_eV": 1.16, "least_direct_gap_at": "zone-boundary point k = (0, 0, 0.5)", "band_gap_with_spin_orbit_eV": 1.1}, "structure": {"cell": {"a": 16.929, "b": 7.262, "c": 6.933}, "sites": [["Rb", "2e", 0.25, 0, 0.499], ["Nb", "4g", 0, 0.2925, 0], ["Nb", "4j", 0.1392, 0.5, 0.1193], ["Br", "2f", 0.25, 0.5, 0.4174], ["Br", "4i", 0.0848, 0, 0.8563], ["Br", "4j", 0.0862, 0.5, 0.7732], ["Br", "4k", 0.25, 0.2616, 0.9802], ["Br", "8l", 0.0796, 0.2431, 0.3237]], "relaxed_in": "r²SCAN+rVV10", "starting_structure": "a calculated one from the Materials Project"}, "ground_state": {"method": "r²SCAN+rVV10", "program": "dft", "energy_above_hull_meV_per_atom": 3, "band_gap_eV": 0.48, "magnetic_order": "none"}, "notes_on_the_results": {"notes": ["Spin–orbit coupling doesn't change the gap in r²SCAN on this structure, and so is taken not to change HSE06's."]}, "run_times": {"this_property": ["HSE06 single point with band energies (32 atoms, 12 k-points, bands at 7 k-points): 35 s on 32 vCPUs (AMD EPYC).", "r²SCAN single point (32 atoms, 12 k-points): 19 s on 4 vCPUs (AMD EPYC).", "r²SCAN single point (32 atoms, 60 k-points): 17 s on 16 vCPUs (AMD EPYC).", "r²SCAN single point with band energies, 2 runs (32 atoms, 36 k-points): 20 s (bands at 22 k-points) and 28 s (bands at 39 k-points) on 16 vCPUs (AMD EPYC).", "r²SCAN+SOC single point with band energies (32 atoms, 18 k-points, with a search for the band edges over many further k-points): 45 s on 16 vCPUs (AMD EPYC).", "Together these used 49 vCPU-minutes.", "Of these, the runs added for a study of the band edges with spin–orbit coupling (methods run: r²SCAN, r²SCAN+SOC) used 31 vCPU-minutes.", "A calculation may also rest on runs that weren't added for it."]}}